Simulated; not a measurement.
{"formula": "Rb2ZrAs2", "space_group": "Ibam", "property": "spin–orbit splittings at the band edges", "method": {"name": "r²SCAN with spin–orbit coupling", "program": "dft", "known_error": "In our tests on 11 semiconductors with no atom heavier than tellurium, r²SCAN's split-off energies were typically 5% under the measured ones (in Carrier and Wei, arXiv:cond-mat/0403409), while its gaps are usually too narrow, and its spin splittings have had only one test against measurement (Sakano et al., arXiv:1205.3005)."}, "notes": ["The bands, and so the gap, were made self-consistent with spin–orbit coupling, with no atom moved.", "The crystal has an inversion, which with time reversal keeps every level twofold, so no band's spins are split.", "Coordinates of k are in the reciprocal axes of the conventional cell."], "caution": "The crystal's structure or ground state is in some doubt; see the notes after the results.", "values": {"r²SCAN_gap_without_the_coupling_eV": 0.94, "r²SCAN_gap_with_the_coupling_eV": 0.93, "valence_top_at": "zone-boundary point k = (0, 1, 0)", "conduction_bottom_at": "zone-boundary point k = (0, 1, 0)", "valence_spin_splitting_meV": 0, "valence_spin_splitting_coefficient_α_eV_Å": 0, "conduction_spin_splitting_meV": 0, "conduction_spin_splitting_coefficient_α_eV_Å": 0}, "structure": {"cell": {"a": 7.592, "b": 13.847, "c": 6.907}, "sites": [["Rb", "8j", 0.1402, 0.347, 0], ["Zr", "4a", 0, 0, 0.25], ["As", "8j", 0.1854, 0.0986, 0]], "relaxed_in": "r²SCAN+rVV10", "starting_structure": "a calculated one from the Alexandria database"}, "ground_state": {"method": "r²SCAN+rVV10", "program": "dft", "energy_above_hull_meV_per_atom": 8, "magnetic_order": "none"}, "notes_on_the_results": {"notes": ["Without the coupling, the conduction edge at the zone-boundary point k = (0, 1, 0) has three levels within 182 meV. With it, the second pair of levels there lies 149 meV higher than the first, and the third 184 meV higher. The closest fit to one threefold level has a split-off energy of 11 meV. That doesn't count as a value, since unrelated levels can fit so small an energy by chance.", "Without the coupling, the valence edge isn't a threefold level that lies clear of the other bands, so it gets no split-off energy.", "The remaining notes are on the crystal's structure and ground state.", "At its size, the gap in r²SCAN+rVV10 is typically 20 to 40% too narrow, by our tests, and can be under half the real one."]}, "run_times": {"this_property": ["r²SCAN single point, 2 runs (10 atoms): 6 s (32 k-points) and 15 s (135 k-points) on 4 vCPUs (AMD EPYC).", "r²SCAN single point with band energies (10 atoms, 72 k-points, bands at 82 k-points): 11 s on 16 vCPUs (Intel Xeon).", "r²SCAN single point with band energies (10 atoms, 72 k-points, bands at 11 k-points): 11 s on 4 vCPUs (AMD EPYC).", "r²SCAN+SOC single point with band energies (10 atoms, 48 k-points, with a search for the band edges over many further k-points): 15 s on 16 vCPUs (AMD EPYC).", "Together these used 9.1 vCPU-minutes."]}}